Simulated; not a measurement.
{"formula": "SrTiPd6", "space_group": "P4/mmm", "property": "relaxed structure and formation energy", "method": {"name": "r²SCAN", "program": "dft", "known_error": "On alloys and other crystals with few anions or none in our tests, it missed measured formation enthalpies by 0.05 eV per atom and volumes by 1.5% on average. Its competing phases and elements may have used any of our builds. Put on one zero, their energies agreed within 0.13 meV per atom in nine of ten, but about one magnetic run in fifty ended in another state."}, "notes": ["A learned potential took the relaxation's first steps, and DFT finished it. No distortion of lower symmetry was looked for, except any that an order of spins or orbitals brings, so the crystal may be unstable against one.", "The hull is built from a list of measured and predicted phases of these elements, in the same method. Most of those were relaxed by a learned potential and then loosely by DFT, which in a few left the potential's cell as it was.", "In our tests the cohesive energies of 22 transition metals missed by 0.4 eV per atom on average, and a compound carries its elements' errors in proportion.", "The states at the Fermi level are averaged over about 0.1 eV.", "A label such as Pd1 counts that element's sites, in the structure's order.", "Our list of phases has no other structure of this formula, so none was compared."], "values": {"formation_energy_eV_per_atom": -0.521, "energy_above_hull_meV_per_atom": 78, "cohesive_energy_eV_per_atom": 4.41, "band_gap_eV": 0.0, "states_at_fermi_level_per_eV_per_atom": 0.43, "unenhanced_sommerfeld_coefficient_mJ_per_K2_per_mol_of_atoms": 1.02, "density_g_per_cm3": 9.65, "volume_Å3_per_atom": 16.65, "magnetic_order": "none", "dimensions_of_bonding": 3, "is_polar": false, "nearest_neighbours_Å": {"Pd–Pd": 2.7, "Ti–Pd": 2.7, "Sr–Pd": 2.87}, "neighbours": {"Sr": "12 Pd (4 at 2.87 and 8 at 3.03 Å) [cuboctahedron]", "Ti": "12 Pd (8 at 2.70 and 4 at 2.87 Å) [cuboctahedron]", "Pd1": "4 Sr at 2.87 Å and 8 Pd at 3.03 Å [cuboctahedron]", "Pd2": "8 Pd at 2.70 Å and 4 Ti at 2.87 Å [cuboctahedron]", "Pd3": "2 Ti at 2.70 Å, 8 Pd (2 at 2.70, 4 at 2.87 and 2 at 3.03 Å) and 2 Sr at 3.03 Å [cuboctahedron]"}, "lowest_mixture_of_other_formulas": [{"formula": "SrPd3", "space_group": "R-3m", "share_of_atoms": 0.5, "formation_energy_eV_per_atom": -0.54, "structure_is_from": "Alexandria"}, {"formula": "TiPd3", "space_group": "P6_3/mmc", "share_of_atoms": 0.5, "formation_energy_eV_per_atom": -0.658, "structure_is_from": "the Materials Project"}], "energy_above_that_mixture_meV_per_atom": 78}, "structure": {"cell": {"a": 4.06, "c": 8.083}, "sites": [["Sr", "1a", 0, 0, 0], ["Ti", "1b", 0, 0, 0.5], ["Pd", "1c", 0.5, 0.5, 0], ["Pd", "1d", 0.5, 0.5, 0.5], ["Pd", "4i", 0, 0.5, 0.279]], "relaxed_in": "r²SCAN", "before_relaxation": {"source": "a guess, made by putting other elements into a structure that a learned potential had relaxed, and scaling its cell", "space_group": "P4/mmm", "cell": {"a": 4.088, "c": 8.16}, "sites": [["Sr", "1a", 0, 0, 0], ["Ti", "1b", 0, 0, 0.5], ["Pd", "1c", 0.5, 0.5, 0], ["Pd", "1d", 0.5, 0.5, 0.5], ["Pd", "4i", 0, 0.5, 0.2701]]}}, "notes_on_the_results": {"notes": ["The formation energy is relative to fcc Sr (ferromagnetic in r²SCAN, unlike the real metal; the moments lower that metal by about 8 meV per Sr atom), ω-Ti (lower in r²SCAN than its usual form) and fcc Pd (ferromagnetic in r²SCAN, unlike the real metal; the moments lower that metal by about 10 meV per Pd atom).", "No lower state came from starting with parallel or opposed spins."]}, "run_times": {"relaxation_and_ground_state": ["The learned potential PET-MAD, first guess at the structure, which DFT may not use (8 atoms): 10 s on 4 vCPUs (AMD EPYC).", "r²SCAN single point, 11 runs: from 6 s (8 atoms, 216 k-points, light settings) to 30 s (16 atoms, 144 k-points, spin-polarised, light settings) on 4 vCPUs (AMD EPYC), summing to 2.5 min.", "r²SCAN single point (16 atoms, 144 k-points, spin-polarised, light settings): 8 s on 16 vCPUs (AMD EPYC).", "r²SCAN relaxation (8 atoms, 294 k-points, 5 steps): 13 s on 4 vCPUs (AMD EPYC).", "r²SCAN single point with band energies (8 atoms, 384 k-points, bands at 160 k-points): 17 s on 4 vCPUs (AMD EPYC).", "Together these used 15 vCPU-minutes."]}}